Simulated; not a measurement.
{"formula": "Mo2TeS3", "space_group": "P3m1", "property": "Bader charges", "method": {"name": "r²SCAN+rVV10, with Bader's analysis of the density", "program": "our DFT code", "known_error": "In our tests on over 100 crystals, our DFT code's and VASP's mean charges of an element differed by 0.01 e in the median, and by about 0.3 e at most, in perchlorates, where our DFT code's match a calculation with all the electrons."}, "notes": ["Sites are numbered by element in the order of the structure's list, and are given only where an element's atoms differ by 0.05 e or more.", "A Bader charge is not an oxidation state: in a salt it's usually smaller, and in an alloy it also counts how the atoms share the space.", "Our own script averages the atoms' charges, and gives any maximum of the density on a bond between two like atoms of a non-metal or metalloid to those atoms.", "The values leave out spin–orbit coupling."], "caution": "The crystal's structure or ground state is in some doubt; see the notes after the results.", "values": {"mean_charges_e": {"Mo": 1.15, "Te": -0.25, "S": -0.68}, "charges_of_unlike_sites_e": {"Mo1": 1.34, "Mo2": 0.97, "S1": -0.69, "S2": -0.65, "S3": -0.71}, "mean_basin_volumes_Å3": {"Mo": 13.3, "Te": 26.5, "S": 21.7}}, "structure": {"cell": {"a": 3.259, "c": 12.854}, "sites": [["Mo", "1a", 0, 0, 0], ["Mo", "1b", "1/3", "2/3", 0.4737], ["Te", "1a", 0, 0, 0.624], ["S", "1a", 0, 0, 0.3572], ["S", "1b", "1/3", "2/3", 0.1192], ["S", "1b", "1/3", "2/3", 0.8811]], "relaxed_in": "r²SCAN+rVV10", "starting_structure": "a calculated one from the Materials Project"}, "ground_state": {"method": "r²SCAN+rVV10", "program": "our DFT code", "energy_above_hull_meV_per_atom": 55, "magnetic_order": "none"}, "notes_on_the_results": {"notes": ["The remaining notes are on the crystal's structure and ground state.", "Learned potentials relaxed some other structures of this formula and put them higher, and DFT didn't calculate them, so one may still be lower.", "In r²SCAN+rVV10, a gap as narrow as this crystal's is often half the real one, or less."]}, "run_times": {"this_property": ["Our DFT code, r²SCAN+rVV10 single point with Bader charges (6 atoms, 432 k-points): 14 s on 4 vCPUs (AMD EPYC)."]}}